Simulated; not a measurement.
{"formula": "KCu4AsS4", "space_group": "P2_1", "property": "relaxed structure and ground state", "method": {"name": "BLYP", "program": "dft", "in_general": "The crystal is relaxed with density functional theory in a plane-wave PAW code, using BLYP, a GGA functional, with spin. DFT starts from a learned potential's guess (PET-MAD or PET-OMat) where that lies near the starting structure, and from the starting structure too where the guess goes far. A few collinear magnetic orders are tried wherever a moment survives, and the relaxation keeps the starting symmetry unless such an order lowers it. All this is at 0 K, for perfectly ordered crystals, without zero-point energy, spin–orbit coupling, a Hubbard U or long-range dispersion forces."}, "structure": {"cell": {"a": 6.766, "b": 6.726, "c": 10.554, "beta": 106.52}, "sites": [["K", "2a", 0.144, 0, 0.1357], ["Cu", "2a", 0.124, 0.5976, 0.3958], ["Cu", "2a", 0.2067, 0.2572, 0.5368], ["Cu", "2a", 0.3648, 0.2119, 0.9076], ["Cu", "2a", 0.4834, 0.9734, 0.5077], ["As", "2a", 0.3022, 0.7477, 0.7496], ["S", "2a", 0.0447, 0.5573, 0.5977], ["S", "2a", 0.1014, 0.9992, 0.804], ["S", "2a", 0.3634, 0.548, 0.9392], ["S", "2a", 0.4348, 0.7319, 0.3608]], "relaxed_in": "BLYP", "starting_structure": "a measured one from the Crystallography Open Database", "before_relaxation": {"space_group": "P2_1", "cell": {"a": 6.616, "b": 6.387, "c": 9.557, "beta": 103.38}, "sites": [["K", "2a", 0.1787, 0, 0.1367], ["Cu", "2a", 0.1379, 0.4965, 0.3891], ["Cu", "2a", 0.2065, 0.1414, 0.5634], ["Cu", "2a", 0.426, 0.1211, 0.8755], ["Cu", "2a", 0.4773, 0.8515, 0.5144], ["As", "2a", 0.2947, 0.6365, 0.7478], ["S", "2a", 0.035, 0.4436, 0.6034], ["S", "2a", 0.1169, 0.9042, 0.8069], ["S", "2a", 0.3341, 0.4398, 0.9491], ["S", "2a", 0.4385, 0.6191, 0.3415]]}}, "values": {"volume_Å3_per_atom": 23.02, "density_g_per_cm3": 3.58, "formation_energy_eV_per_atom": -0.427, "band_gap_eV": 1.32, "least_direct_gap_eV": 1.34, "magnetic_order": "none"}, "measured": ["Measured at an unlisted temperature: a = 6.616 Å, b = 6.387 Å, c = 9.557 Å and β = 103.38° (Yao et al., Journal of Solid State Chemistry, 2012; COD 1562758). The relaxed volume is 17.2% larger. In the measured cell, the relaxed fractional coordinates put the farthest atom 0.66 Å from its measured place. One K atom's 2 nearest As in the measured crystal lie at a mean of 3.59 Å, and in the relaxed one the same atoms lie at a mean of 3.95 Å. One Cu atom's 4 nearest S in the measured crystal lie at a mean of 2.37 Å, and in the relaxed one the same atoms lie at a mean of 2.60 Å. Either the calculation or the measurement may be at fault, since published coordinates are often much less sure than the cell."], "notes_on_the_results": {"notes": ["Relaxed KCu₄AsS₄: space group P2_1, 20 atoms in the primitive cell, 23.02 Å³ per atom, 3.58 g/cm³", "Neighbours: K has 7 S at 3.18 to 3.89 Å, 5 Cu at 3.48 to 3.98 Å and 2 As at 3.93 and 3.96 Å [1 more S at 4.18 Å]. Cu1 has 3 S (1 at 2.32, 1 at 2.36 and 1 at 2.41 Å) and 3 Cu (1 at 2.69, 1 at 2.70 and 1 at 2.75 Å). Cu2 has 3 S (1 at 2.31, 1 at 2.36 and 1 at 2.47 Å) and 4 Cu (2 at 2.70 and 2 at 2.75 Å). Cu3 has 3 S (1 at 2.29, 1 at 2.30 and 1 at 2.35 Å) [CuS₃, with angles of 113 and 130°]. Cu4 has 2 S at 2.20 Å (171° apart) and 3 Cu (1 at 2.69, 1 at 2.70 and 1 at 2.75 Å). As has 3 S (1 at 2.34, 1 at 2.35 and 1 at 2.38 Å) and 2 K at 3.93 and 3.96 Å. S1 has 3 Cu (1 at 2.31, 1 at 2.36 and 1 at 2.47 Å), 1 As at 2.38 Å and 1 K at 3.43 Å. S2 has 2 Cu at 2.30 and 2.32 Å, 1 As at 2.34 Å and 3 K (1 at 3.43, 1 at 3.88 and 1 at 3.89 Å). S3 has 2 Cu at 2.29 and 2.35 Å, 1 As at 2.35 Å and 2 K at 3.31 and 3.65 Å. S4 has 4 Cu (2 at 2.20, 1 at 2.36 and 1 at 2.41 Å) and 1 K at 3.18 Å.", "DFT ends in this structure both from the starting structure and from a learned potential's guess.", "Formation energy: −0.427 eV per atom, from bcc K (space group Im-3m), fcc Cu (space group Fm-3m), grey As (space group R-3m) and orthorhombic S₈ (space group Fddd).", "Magnetism: no moments survive from a start with parallel spins.", "Band gap (BLYP): 1.32 eV, indirect, from the zone-boundary point k = (0.5, 0, −0.5) to a point near k = (0.16, 0, −0.23). The least direct gap is 1.34 eV, at a point near k = (0.2, 0, −0.24). Here k is in the reciprocal axes of the conventional cell."]}, "run_times": {"this_calculation": ["BLYP single point, 3 runs (20 atoms): from 39 s (24 k-points, spin-polarised) to 64 s (90 k-points) on 4 vCPUs (Intel Xeon), summing to 2.4 min.", "BLYP relaxation, 3 runs (20 atoms): from 15 s (12 k-points, 2 steps) to 88 s (24 k-points, 11 steps) on 4 vCPUs (Intel Xeon), summing to 2.8 min.", "BLYP relaxation (20 atoms, 24 k-points, 2 steps): 10 s on 16 vCPUs (Intel Xeon).", "BLYP single point with band energies, 2 runs (20 atoms, 24 k-points): 20 s (bands at 35 k-points) and 84 s (bands at 75 k-points) on 16 vCPUs (Intel Xeon).", "BLYP single point with band energies, 2 runs (20 atoms, 24 k-points): 20 s (bands at 10 k-points) and 32 s (bands at 29 k-points) on 4 vCPUs (Intel Xeon).", "Together these used 54 vCPU-minutes."]}}